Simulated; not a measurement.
{"series": "The Cu vacancy on Cu (fcc)", "what_changes": "the face", "about": "These values are gathered from the members' own records, and the series may have further members that aren't given here. A pair of members is compared in the methods that have both. The methods disagree on it if two put it in opposite orders, each by more than any stated margin, and it's otherwise too close to tell if one is within that margin. Signs are counted likewise. A percentage is null where the mean size is within the margin. Agreement between methods doesn't show that they're right.", "quantities": [{"quantity": "its migration barrier in the easiest direction, in eV", "methods_and_checks": ["Plane-wave DFT, on the structures of each member's meta-GGA, which began from a learned potential's search. PBEsol and RPBE are single points. A migration barrier is the highest saddle of the lowest route found on which the defect advances without end, over the lowest form that has the same atoms, which needn't lie on that route. The faces are bare and relaxed, and are ideal cuts unless a note says otherwise. A plane's energy here is the mean of an ideal cut's two sides, so a single face of another plane can be lower. This method missed its lab check. The main method differed from 11 measured barriers of a metal's own adatom, on faces of Al, Cu, Ir, Rh and W, by 22% on average (9 too high), and gave no value for 1 more. Our limit for passing is 20%. Vacancies, formation energies and compounds' faces are unchecked."], "members": [{"member": "(100)", "note": "Its cell has 175 sites.", "r²SCAN": 0.48, "PBEsol": 0.49, "RPBE": 0.4}, {"member": "(110)", "note": "Its cell has 160 sites.", "r²SCAN": 0.63, "PBEsol": 0.65, "RPBE": 0.54}, {"member": "(111)", "note": "Its cell has 150 sites.", "r²SCAN": 0.74, "PBEsol": 0.75, "RPBE": 0.63}, {"member": "(210)", "note": "Its cell has 180 sites. In r²SCAN the Cu adatom on (210) forms for under 0.15 eV in the larger slab, so in equilibrium this face wouldn't stay as it was cut. In r²SCAN the Cu vacancy on (210) forms for under 0.15 eV in the larger slab, so in equilibrium this face wouldn't stay as it was cut.", "r²SCAN": 0.62, "PBEsol": 0.64, "RPBE": 0.53}, {"member": "(311)", "note": "Its cell has 165 sites.", "r²SCAN": 0.57, "PBEsol": 0.59, "RPBE": 0.48}, {"member": "(331)", "note": "Its cell has 180 sites.", "r²SCAN": 0.63, "PBEsol": 0.65, "RPBE": 0.54}], "agreement": {"margin": 0.05, "all methods": {"on_each_member's_sign": {"agree": 6, "disagree": 0}, "on_each_pair's_order": {"agree": 11, "disagree": 0, "too_close_to_tell": 4}}, "PBEsol against r²SCAN": {"on_each_member's_sign": {"agree": 6, "disagree": 0}, "on_each_pair's_order": {"agree": 11, "disagree": 0, "too_close_to_tell": 4}, "mean_difference": 0.0167, "mean_absolute_difference_as_percent_of_the_mean_size": 2.7, "mean_absolute_difference_in_changes_between_members_as_percent_of_their_mean_size": 5.4}, "RPBE against r²SCAN": {"on_each_member's_sign": {"agree": 6, "disagree": 0}, "on_each_pair's_order": {"agree": 11, "disagree": 0, "too_close_to_tell": 4}, "mean_difference": -0.0917, "mean_absolute_difference_as_percent_of_the_mean_size": 15.0, "mean_absolute_difference_in_changes_between_members_as_percent_of_their_mean_size": 10.1}}}, {"quantity": "its activation energy in the easiest direction, with its effective formation from the bulk at the exact composition, in eV", "methods_and_checks": ["Plane-wave DFT, on the structures of each member's meta-GGA, which began from a learned potential's search. PBEsol and RPBE are single points. A migration barrier is the highest saddle of the lowest route found on which the defect advances without end, over the lowest form that has the same atoms, which needn't lie on that route. The faces are bare and relaxed, and are ideal cuts unless a note says otherwise. A plane's energy here is the mean of an ideal cut's two sides, so a single face of another plane can be lower. This method missed its lab check. The main method differed from 11 measured barriers of a metal's own adatom, on faces of Al, Cu, Ir, Rh and W, by 22% on average (9 too high), and gave no value for 1 more. Our limit for passing is 20%. Vacancies, formation energies and compounds' faces are unchecked."], "members": [{"member": "(100)", "note": "Its cell has 175 sites.", "r²SCAN": 1.02, "PBEsol": 1.08, "RPBE": 0.85}, {"member": "(110)", "note": "Its cell has 160 sites.", "r²SCAN": 0.98, "PBEsol": 1.02, "RPBE": 0.81}, {"member": "(111)", "note": "Its cell has 150 sites.", "r²SCAN": 1.63, "PBEsol": 1.69, "RPBE": 1.37}, {"member": "(311)", "note": "Its cell has 165 sites.", "r²SCAN": 0.87, "PBEsol": 0.9, "RPBE": 0.72}, {"member": "(331)", "note": "Its cell has 180 sites.", "r²SCAN": 0.98, "PBEsol": 1.01, "RPBE": 0.83}], "agreement": {"margin": 0.05, "all methods": {"on_each_member's_sign": {"agree": 5, "disagree": 0}, "on_each_pair's_order": {"agree": 7, "disagree": 0, "too_close_to_tell": 3}}, "PBEsol against r²SCAN": {"on_each_member's_sign": {"agree": 5, "disagree": 0}, "on_each_pair's_order": {"agree": 7, "disagree": 0, "too_close_to_tell": 3}, "mean_difference": 0.044, "mean_absolute_difference_as_percent_of_the_mean_size": 4.0, "mean_absolute_difference_in_changes_between_members_as_percent_of_their_mean_size": 5.8}, "RPBE against r²SCAN": {"on_each_member's_sign": {"agree": 5, "disagree": 0}, "on_each_pair's_order": {"agree": 7, "disagree": 0, "too_close_to_tell": 3}, "mean_difference": -0.18, "mean_absolute_difference_as_percent_of_the_mean_size": 16.4, "mean_absolute_difference_in_changes_between_members_as_percent_of_their_mean_size": 15.4}}}]}